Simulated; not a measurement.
{"formula": "Sr3Ca2Mg", "space_group": "Cmmm", "property": "orbital make-up of the electronic states", "method": {"name": "r²SCAN, with Löwdin's projections of the states", "program": "our DFT code", "known_error": "In our tests on 61 crystals, our DFT code and VASP agreed within 0.05 eV on a centre and 1 point on a share nine times in ten, but another choice of orbitals often changes a share by 10 to 60% of itself, and typically moves a centre by 0.1 eV, or by 0.3 for an early metal's d and 0.7 for a metal's p."}, "notes": ["Our DFT code projects the states on free atoms' orbitals, made orthogonal by Löwdin's method, and our own script averages over energy, so counts and shares are approximate.", "Densities of states are of both spins, and are converged to about 5%, except beside narrow peaks and in dips. Those at the Fermi level are averaged over about 0.1 eV, so beside a steep edge they take in its tail.", "The rest of the states lies in shells that aren't named, such as most elements' outer s, or in no orbital, as between the atoms. Most metals' empty p shells aren't projected on, so their neighbours' counts and shares take in part of that weight.", "The empty d shells of Sr and Ca are projected on for the shares, and not for the counts.", "The d shells of Sr and Ca are wide enough to take in part of the neighbours' states, so their weight at the Fermi level can be too high."], "structure": {"cell": {"a": 6.056, "b": 18.236, "c": 9.867}, "sites": [["Sr", "4k", 0, 0, 0.265], ["Sr", "8n", 0, 0.326, 0.2845], ["Ca", "2b", 0.5, 0, 0], ["Ca", "2c", 0.5, 0, 0.5], ["Ca", "4i", 0, 0.1672, 0], ["Mg", "4j", 0, 0.1535, 0.5]], "relaxed_in": "r²SCAN", "starting_structure": "a calculated one from the Alexandria database"}, "values": {"states_at_the_fermi_level_per_eV_per_atom": 1.2, "mean_states_per_eV_per_atom_in_ranges_from_the_fermi_level": {"−1.5 to 0 eV": 0.77, "−0.3 to 0 eV": 1.15, "0 to 0.3 eV": 1.19, "0 to 1.5 eV": 1.33}, "shares_at_the_fermi_level_percent": {"Sr 4d": 54, "Ca 3d": 19, "the rest": 28}, "states_at_the_fermi_level_per_eV_per_atom_of_its_element": {"Sr 4d": 1.29, "Ca 3d": 0.67}}, "ground_state": {"method": "r²SCAN", "program": "our DFT code", "energy_above_hull_meV_per_atom": 60, "magnetic_order": "none"}, "notes_on_the_results": {"notes": ["This analysis names no shell of its elements.", "Within 1.5 eV of the Fermi level the density of states, per eV and atom and averaged over about 0.1 eV, is highest (1.71) at +0.60 eV. Within 1.5 eV of the Fermi level it is lowest (0.50) at the lower end of that range."]}, "run_times": {"this_property": ["Our DFT code, r²SCAN single point with density of states (12 atoms, 144 k-points, 1,008-point k-mesh for the density of states): 70 s on 16 vCPUs (AMD EPYC)."]}}